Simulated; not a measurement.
{"formula": "Rb3HIBr", "space_group": "C2/m", "property": "band gap", "method": {"name": "HSE06, without phonons or spin–orbit coupling, but for the values that name the coupling", "program": "dft", "known_error": "In our tests on 150 semiconductors to which it gave 1 to 4 eV, HSE06 missed the measured gap by 0.3 eV on average, and was up to about 1 eV too narrow in ionic ones."}, "notes": ["HSE06's band edges were sought on its k-mesh, at points where the ground state's bands lie at or near their edges, and where its own levels pointed to a narrower gap. So a place that symmetry doesn't fix is usually taken from those bands, and is only rough.", "The change that spin–orbit coupling makes to the gap is from HSE06 made self-consistent with it.", "Coordinates of k are in the reciprocal axes of the conventional cell."], "structure": {"cell": {"a": 18.903, "b": 5.531, "c": 9.243, "beta": 104.15}, "sites": [["Rb", "4i", 0.0013, 0, 0.2683], ["Rb", "4i", 0.3427, 0, 0.6587], ["Rb", "4i", 0.3499, 0, 0.1906], ["H", "4i", 0.4965, 0, 0.7279], ["I", "4i", 0.1518, 0, 0.075], ["Br", "4i", 0.1537, 0, 0.5758]], "relaxed_in": "r²SCAN+rVV10", "starting_structure": "a calculated one from the Alexandria database"}, "values": {"band_gap_eV": 3.51, "gap_type": "indirect", "valence_top_at": "zone-boundary point k = (0.5, 0.5, 0)", "conduction_bottom_at": "near k = (0.44, 0, 0)", "least_direct_gap_eV": 3.95, "least_direct_gap_at": "zone-boundary point k = (0.5, 0.5, 0)", "band_gap_with_spin_orbit_eV": 3.51, "least_direct_gap_with_spin_orbit_eV": 3.95}, "ground_state": {"method": "r²SCAN+rVV10", "program": "dft", "energy_above_hull_meV_per_atom": 51, "band_gap_eV": 2.91, "band_gap_with_spin_orbit_eV": 2.92, "magnetic_order": "none"}, "run_times": {"this_property": ["HSE06 single point with band energies, 2 runs (12 atoms): 11 s (9 k-points, bands at 2 k-points) and 24 s (25 k-points, bands at 4 k-points) on 16 vCPUs (Intel Xeon).", "HSE06+SOC single point with band energies (12 atoms, 9 k-points, bands at 2 k-points): 85 s on 16 vCPUs (Intel Xeon).", "Together these used 32 vCPU-minutes."]}}